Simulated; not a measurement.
{"molecule": "Hf(EtCp)(NMe2)3", "what": "The cross section and rate for the ionisation of tris(dimethylamido)(ethylcyclopentadienyl)hafnium by electrons, with its polarisability, in the gas", "formula": "C13H27HfN3", "ligands": {"EtCp": "ethylcyclopentadienyl", "NMe2": "dimethylamido"}, "about": "Each species is calculated as one molecule in vacuum, in its lowest form found. Molecules are chosen to fill series, and some have never been made.", "series": ["The ions of Hf(NMe2)3X, in the gas", "The ions of Hf(EtCp)(NMe2)ₙ, in the gas"], "method": {"structure": "The lowest form found of the neutral, a singlet, from starts that the learned potential OrbMol-v2 proposed. It was relaxed in ωB97X-D3(BJ), in PySCF.", "cross_section": "The binary-encounter-Bethe (BEB) model of Kim and Rudd (Phys. Rev. A 50, 3954), a formula with no fitted constant, on the binding and kinetic energies of Hartree–Fock orbitals from PySCF 2.15.1. Those are in def2-TZVP. The level with the largest share (77%) of the orbital that ωB97X-D3(BJ)'s ion lacks is moved to ωB97M-V's vertical ionisation energy, as is any that lies above that, and the others keep Hartree–Fock's energies, which are often too deep. The rates depend strongly on those levels, so they're rougher than the peak. It's the total over all the ions that a collision gives, but leaves out excitation followed by autoionisation. Orbitals of like energies are listed together. Atoms beyond Ne have that basis uncontracted, and SBKJC core potentials, after Huo and Kim (Chem. Phys. Lett. 319, 576). Ionisation from those cores is left out.", "on_G₀W₀'s_levels": "The same sum, on ωB97X-D3(BJ)'s orbitals in that basis, with their binding energies from PySCF's G₀W₀ (density-fitted, by analytic continuation), and with no level moved. Each estimates a band of the photoelectron spectrum, without spin–orbit coupling, though beyond about 20 eV a real band often breaks up into satellites. Levels that DFT puts deeper than 40 eV only keep DFT's energies, and are marked so. A level's make-up is Löwdin's, in the free atoms' orbitals.", "dipole_and_polarisability": "ωB97M-V without its VV10 term, in PySCF, with all electrons in x2c-TZVPPall and diffuse functions. The polarisability is the electronic part alone, from the dipole in small static fields."}, "checks_against_measurements": ["On 1 measured peak cross section of a transition metal's compound, BEB on Hartree–Fock's levels is off by 0.30 Å² (2.0%), but that is too few to judge. BEB on G₀W₀'s levels is off by 9.7%.", "The rates, and the cross sections away from the peak, aren't checked.", "On 23 measured first photoelectron bands of transition metals' compounds (mostly closed shells), G₀W₀ is off by a mean of 0.25 eV (2.6%) and at most 0.7 eV, which passes the limit of 5% that was set beforehand. Their deeper levels aren't checked.", "On 16 measured polarisabilities (of hydrides, halides, three metallocenes and OsO4), ωB97M-V is off by a mean of 0.31 Å³ (3.6%), which passes the limit of 6% that was set beforehand, as do its trends. It had no case like this one, so this counts as unchecked."], "vertical_ionisation_energy_eV": {"ωB97M-V": 7.12, "PBE0-D3(BJ)": 6.74, "r²SCAN-D4": 6.5, "B2GP-PLYP-D3(BJ)": 7.06}, "Hartree–Fock_orbitals_[binding_eV,kinetic_eV,electrons]": [[8.2, 38.9, 2, "moved to the ionisation energy"], [8.8, 36.7, 4], [9.5, 33.9, 4], [12.0, 40.9, 4], [12.2, 41.1, 2], [13.2, 33.6, 4], [13.5, 33.8, 6], [13.8, 32.4, 2], [14.2, 27.8, 6], [14.6, 32.8, 4], [15.0, 30.5, 2], [15.1, 33.9, 2], [15.8, 32.5, 8], [16.3, 27.5, 6], [16.7, 26.6, 6], [17.3, 26.1, 2], [18.7, 30.0, 2], [19.8, 32.3, 2], [20.4, 34.8, 2], [22.0, 39.6, 6], [23.1, 35.8, 2], [25.4, 36.7, 6], [26.1, 40.3, 4], [28.6, 36.2, 2], [31.4, 46.7, 6], [32.2, 38.6, 2], [44.1, 42.8, 6], [80.7, 33.1, 2], [305.7, 435.9, 26], [421.9, 601.9, 6]], "BEB_cross_section_Å²": {"8 eV": 0.226, "10 eV": 1.27, "12 eV": 2.98, "15 eV": 6.55, "20 eV": 15.5, "30 eV": 29.1, "50 eV": 40.6, "70 eV": 43.3, "100 eV": 42.2, "200 eV": 33.6, "500 eV": 19.7, "1000 eV": 12.0}, "its_peak": {"eV": 75, "Å²": 43.3}, "BEB_rate_coefficient_for_Maxwellian_electrons_m³_per_s": {"kT = 2 eV": {"value": 1.7e-15, "with_the_methods'_highest_and_lowest_ionisation_energies": [1.7e-15, 2.1e-15]}, "kT = 3 eV": {"value": 1.1e-14, "with_the_methods'_highest_and_lowest_ionisation_energies": [1.1e-14, 1.2e-14]}, "kT = 5 eV": {"value": 6e-14, "with_the_methods'_highest_and_lowest_ionisation_energies": [6e-14, 6.4e-14]}, "kT = 10 eV": {"value": 3e-13, "with_the_methods'_highest_and_lowest_ionisation_energies": [3e-13, 3.1e-13]}}, "on_G₀W₀'s_levels": {"G₀W₀_levels_[binding_eV,kinetic_eV,electrons,make-up]": [[7.3, 42.2, 2, "66% N 2p"], [7.9, 40.1, 2, "61% N 2p"], [8.0, 39.0, 2, "54% N 2p, 21% C 2p"], [8.8, 32.9, 4, "68% C 2p"], [10.8, 42.2, 4, "42% N 2p, 22% C 2p"], [10.9, 42.2, 2, "41% N 2p, 22% C 2p"], [12.1, 34.6, 4, "63% C 2p, 32% H 1s"], [12.6, 34.0, 8, "59% C 2p, 30% H 1s"], [13.3, 30.3, 8, "64% C 2p, 33% H 1s"], [13.5, 33.8, 4, "71% C 2p, 26% H 1s"], [13.6, 29.5, 2, "78% C 2p"], [14.4, 34.6, 2, "50% C 2p, 26% N 2p"], [14.5, 32.7, 6, "57% C 2p"], [14.9, 27.5, 4, "54% C 2p, 25% H 1s"], [15.0, 28.6, 4, "52% C 2p, 26% H 1s"], [15.3, 26.8, 4, "53% C 2p, 26% H 1s"], [15.7, 26.5, 2, "53% C 2p, 22% H 1s"], [16.7, 31.4, 2, "63% C 2p, 20% H 1s"], [17.6, 31.6, 2, "53% C 2p, 25% H 1s"], [18.0, 35.3, 2, "52% C 2p, 23% C 2s"], [19.4, 40.6, 6, "32% H 1s, 23% C 2p"], [20.3, 36.7, 2, "37% C 2s, 31% C 2p"], [22.3, 39.2, 10, "50% C 2s, 25% H 1s"], [24.5, 36.9, 2, "59% C 2s"], [26.6, 47.2, 6, "39% N 2s, 29% C 2s"], [26.9, 39.2, 2, "60% C 2s, 22% C 2p"], [39.1, 42.8, 2, "96% Hf 5p"], [40.0, 42.7, 4, "96% Hf 5p", "DFT's"], [72.2, 33.5, 2, "96% Hf 5s", "DFT's"], [279.7, 435.5, 26, "99% C 1s", "DFT's"], [391.0, 601.4, 6, "100% N 1s", "DFT's"]], "BEB_cross_section_Å²": {"8 eV": 0.178, "10 eV": 1.86, "12 eV": 4.07, "15 eV": 9.27, "20 eV": 20.3, "30 eV": 35.9, "50 eV": 48.0, "70 eV": 50.3, "100 eV": 48.6, "200 eV": 38.1, "500 eV": 22.2, "1000 eV": 13.4}, "its_peak": {"eV": 71, "Å²": 50.3}, "BEB_rate_coefficient_for_Maxwellian_electrons_m³_per_s": {"kT = 2 eV": 2.4e-15, "kT = 3 eV": 1.5e-14, "kT = 5 eV": 7.9e-14, "kT = 10 eV": 3.7e-13}, "agreement": "Its first level, at 7.33 eV, is 3% above ωB97M-V's vertical ionisation energy. Its peak is 16% above that on Hartree–Fock's levels, and its rate at kT = 3 eV is 36% above theirs."}, "in_ωB97M-V": {"dipole_moment_D": 0.72, "mean_polarisability_Å³": 32.7}, "atoms_in_ωB97X-D3(BJ)_Å": "Hf 0.000 0.000 0.000; C -2.321 -0.422 -0.919; C -1.479 -0.468 -2.061; C -1.533 0.483 -3.232; C -1.337 1.953 -2.851; C -0.629 -1.598 -1.907; C -0.947 -2.243 -0.687; C -1.994 -1.511 -0.072; H -3.087 0.330 -0.726; H -2.508 0.361 -3.734; H -0.775 0.184 -3.973; H -1.428 2.607 -3.732; H -2.085 2.275 -2.110; H -0.344 2.113 -2.404; H 0.136 -1.917 -2.616; H -0.464 -3.132 -0.282; H -2.458 -1.746 0.887; C 1.712 -2.010 1.495; N 0.862 -0.852 1.665; C 0.696 -0.488 3.053; H 1.873 -2.225 0.424; H 1.287 -2.925 1.959; H 2.715 -1.852 1.943; H 1.670 -0.269 3.538; H 0.074 0.415 3.143; H 0.215 -1.294 3.645; C 2.030 0.474 -2.521; N 1.619 0.550 -1.139; C 2.663 1.155 -0.322; H 2.952 -0.131 -2.643; H 1.249 0.021 -3.143; H 2.248 1.478 -2.938; H 3.599 0.562 -0.344; H 2.348 1.228 0.732; H 2.909 2.179 -0.667; C -1.900 1.775 1.602; N -0.724 1.764 0.759; C -0.267 3.102 0.452; H -2.221 0.748 1.848; H -2.760 2.285 1.118; H -1.712 2.291 2.564; H 0.619 3.070 -0.199; H 0.006 3.662 1.369; H -1.044 3.695 -0.073", "run_times": ["ωB97X-D3(BJ) relaxations of a neutral species, with its vibrations, and its single points in four functionals and with spin–orbit coupling, and its ions at that structure, its Hartree–Fock orbitals and its dipole in small fields, in PySCF (44 atoms): 4,591 s on 32 vCPUs (Intel Xeon).", "ωB97X-D3(BJ) single points of a neutral and its cation, with the neutral's Hartree–Fock orbitals and G0W0 levels, in PySCF (44 atoms): 2,581 s on 60 vCPUs (AMD EPYC)."]}